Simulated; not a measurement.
{"formula": "InGeO3", "space_group": "C2/c", "property": "dielectric response", "method": {"name": "r²SCAN perturbation theory, at 0 K", "program": "dft", "known_error": "In our tests against measurements, in r²SCAN, electronic permittivities of main-group and closed-shell compounds were typically 4% too high (65 crystals)."}, "notes": ["The indices and the reflectance, at normal incidence, hold well below the gap and above the vibrations, and the polarisability is by Clausius and Mossotti's relation. A single permittivity is a mean over directions, and the single index and the reflectance follow from the mean electronic permittivity. The principal indices are listed lowest first, and the birefringence is their spread.", "Tensors have x along a and y in the plane of a and b, and a Born tensor is that of the atom at its site's listed position, with a row for each direction of the field. An element's sites are numbered in the structure's order.", "The listed frequencies are harmonic, at Γ and transverse, with each degenerate set given once, and a negative one is imaginary. Stability away from Γ wasn't calculated.", "The remaining notes are on the crystal's structure and ground state.", "The gap of an oxide of Zn, Cd, In or tetravalent Sn in r²SCAN is often half the real one."], "caution": "Some of these results are doubtful; see the notes after them.", "structure": {"cell": {"a": 10.461, "b": 9.669, "c": 5.635, "beta": 104.34}, "sites": [["In", "4e", 0, 0.1067, 0.25], ["In", "4e", 0, 0.6884, 0.25], ["Ge", "8f", 0.2173, 0.4111, 0.3027], ["O", "8f", 0.1118, 0.0614, 0.6218], ["O", "8f", 0.1491, 0.491, 0.5289], ["O", "8f", 0.1563, 0.2464, 0.2383]], "relaxed_in": "r²SCAN", "starting_structure": "a calculated one from the Open Quantum Materials Database"}, "values": {"static_permittivity": null, "electronic_permittivity": 4.39, "ionic_permittivity": null, "refractive_index": 2.09, "principal_refractive_indices": [2.068, 2.088, 2.127], "birefringence": 0.06, "reflectance_below_the_gap": 0.125, "electronic_polarisability_Å3_per_formula_unit": 8.74, "static_permittivity_tensor": null, "electronic_permittivity_tensor": [[4.3, 0, 0.08], [0, 4.36, 0], [0.08, 0, 4.5]], "born_charges_e": [{"site": "In1", "mean": 3.68, "tensor": [[3.45, 0, 0.05], [0, 3.9, 0], [0.01, 0, 3.7]]}, {"site": "In2", "mean": 2.1, "tensor": [[1.78, 0, 0.21], [0, 2.42, 0], [0.27, 0, 2.1]]}, {"site": "Ge", "mean": 3.6, "tensor": [[3.67, 0.18, 0.11], [-0.31, 3.38, -0.01], [0.1, 0.06, 3.75]]}, {"site": "O1", "mean": -2.13, "tensor": [[-2.57, -0.07, -0.22], [-0.09, -2.02, 0.13], [-0.2, -0.02, -1.81]]}, {"site": "O2", "mean": -2.24, "tensor": [[-1.8, 0.17, 0.26], [0.27, -2.18, -0.37], [0.3, -0.32, -2.73]]}, {"site": "O3", "mean": -2.12, "tensor": [[-1.91, -0.63, -0.28], [-0.51, -2.34, 0.04], [-0.34, 0.02, -2.12]]}], "infrared_active_frequencies_cm-1": [-34, 71, 73, 106, 111, 138, 167, 174, 188, 227, 229, 240, 263, 269, 318, 330, 350, 426, 442, 472, 500, 694, 716, 731, 800, 822, 854], "permittivity_that_each_adds": null, "other_optical_frequencies_cm-1": [30, 66, 72, 81, 93, 114, 133, 139, 146, 166, 199, 221, 252, 254, 271, 284, 290, 291, 336, 347, 409, 454, 484, 489, 730, 739, 787, 790, 824, 853], "highest_polar_longitudinal_frequency_cm-1": 858}, "ground_state": {"method": "r²SCAN", "program": "dft", "energy_above_hull_meV_per_atom": 134, "magnetic_order": "none"}, "notes_on_the_results": {"notes": ["The static permittivity is too unsure to count as a result. A vibration at Γ is imaginary, at 34i cm⁻¹, so in r²SCAN the crystal would distort, unless zero-point motion or heat holds it. The ions' response holds only at a minimum. Moving the atoms along the vibration at 34i cm⁻¹ would lower the space group to Cc. From the electrons and the real vibrations alone, the static permittivity would be 25.5 along b, and from 10.1 to 18.8 in the plane of a and c, with a mean of 18.1. That leaves out a polar vibration that came out imaginary or at zero, so a real crystal's value may be far higher for a field along that vibration's dipole.", "The lowest optical vibration's kinetic energy is 55% In and 41% O, and the highest one's 98% O.", "By site, the lowest vibration's kinetic energy is 44% In2, 36% O3 and 11% In1.", "The structure's symmetry forbids piezoelectricity."]}, "run_times": {"this_property": ["r²SCAN DFPT Γ-point phonons, permittivity and Born charges with their ground state (20 atoms, 60 k-points, further k-points of its own for the field's response): 2.9 min on 16 vCPUs (Intel Xeon)."]}}